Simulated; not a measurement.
{"formula": "Ca2ScMn6Si6", "space_group": "I4/mmm", "property": "relaxed structure and formation energy", "method": {"name": "r²SCAN", "program": "dft", "known_error": "On magnetic metals in our tests, it missed measured formation enthalpies by 0.08 eV per atom and volumes by 2% on average. Its competing phases and elements may have used any of our builds. Put on one zero, their energies agreed within 0.13 meV per atom in nine of ten, but about one magnetic run in fifty ended in another state."}, "notes": ["A learned potential took the relaxation's first steps, and DFT finished it. No distortion of lower symmetry was looked for, except any that an order of spins or orbitals brings, so the crystal may be unstable against one.", "The hull is built from a list of measured and predicted phases of these elements, in the same method. Most of those were relaxed by a learned potential and then loosely by DFT, which in a few left the potential's cell as it was.", "In our tests the cohesive energies of 22 transition metals missed by 0.4 eV per atom on average, and a compound carries its elements' errors in proportion.", "The states at the Fermi level are averaged over about 0.1 eV.", "A label such as Mn1 counts that element's sites, in the structure's order.", "Our list of phases has no other structure of this formula, so none was compared.", "r²SCAN can give a metal moments that are too large, or that the real one lacks, and can choose the wrong order.", "r²SCAN's large moments on Mn made several metals' volumes over 5% too large in our tests."], "structure": {"cell": {"a": 4.021, "c": 31.179}, "sites": [["Ca", "4e", 0, 0, 0.3346], ["Sc", "2a", 0, 0, 0], ["Mn", "4d", 0, 0.5, 0.25], ["Mn", "8g", 0, 0.5, 0.0808], ["Si", "4e", 0, 0, 0.1264], ["Si", "4e", 0, 0, 0.2043], ["Si", "4e", 0, 0, 0.4629]], "relaxed_in": "r²SCAN", "before_relaxation": {"source": "a calculated one, made by putting other elements into a structure from the Materials Project or the Crystallography Open Database and relaxing it with the learned potential PET-OMat", "space_group": "I4/mmm", "cell": {"a": 3.872, "c": 31.051}, "sites": [["Ca", "4e", 0, 0, 0.335], ["Sc", "2a", 0, 0, 0], ["Mn", "4d", 0, 0.5, 0.25], ["Mn", "8g", 0, 0.5, 0.0803], ["Si", "4e", 0, 0, 0.1242], ["Si", "4e", 0, 0, 0.2067], ["Si", "4e", 0, 0, 0.4621]]}}, "values": {"formation_energy_eV_per_atom": -0.49, "energy_above_hull_meV_per_atom": 31, "cohesive_energy_eV_per_atom": 4.2, "band_gap_eV": 0.0, "states_at_fermi_level_per_eV_per_atom": 0.54, "unenhanced_sommerfeld_coefficient_mJ_per_K2_per_mol_of_atoms": 1.28, "density_g_per_cm3": 4.11, "volume_Å3_per_atom": 16.8, "magnetic_order": "antiferromagnetic", "kind_of_order_is_decided_in_this_method": true, "net_moment_μB_per_formula_unit": 0.0, "dimensions_of_bonding": 3, "is_polar": false, "nearest_neighbours_Å": {"Si–Si": 2.31, "Mn–Si": 2.43, "Sc–Si": 3.07, "Ca–Si": 3.09}, "neighbours": {"Ca": "8 Si at 3.09 Å and 8 Mn at 3.32 Å", "Sc": "8 Si at 3.07 Å and 8 Mn at 3.22 Å", "Mn1": "4 Si at 2.46 Å, 4 Mn at 2.84 Å and 4 Ca at 3.32 Å", "Mn2": "4 Si (2 at 2.43 and 2 at 2.46 Å), 4 Mn at 2.84 Å, 2 Sc at 3.22 Å and 2 Ca at 3.32 Å", "Si1 and Si2": "1 Si at 2.43 Å, 4 Mn at 2.46 Å and 4 Ca at 3.09 Å", "Si3": "1 Si at 2.31 Å, 4 Mn at 2.43 Å and 4 Sc at 3.07 Å"}, "lowest_mixture_of_other_formulas": [{"formula": "CaMn2Si2", "space_group": "I4/mmm", "share_of_atoms": 0.667, "formation_energy_eV_per_atom": -0.491, "structure_is_by_analogy": true}, {"formula": "ScMn2Si2", "space_group": "I4/mmm", "share_of_atoms": 0.333, "formation_energy_eV_per_atom": -0.58, "structure_is_by_analogy": true}], "energy_above_that_mixture_meV_per_atom": 31}, "notes_on_the_results": {"notes": ["The formation energy is relative to fcc Ca, hcp Sc (ferromagnetic in r²SCAN, unlike the real metal; the moments lower that metal by about 40 meV per Sc atom), antiferromagnetic δ-Mn (lower in r²SCAN than its usual form) and diamond Si."]}, "run_times": {"relaxation_and_ground_state": ["r²SCAN single point, 14 runs (15 atoms): from 13 s (49 k-points, spin-polarised) to 31 s (200 k-points, spin-polarised, light settings) on 4 vCPUs (AMD EPYC), summing to 5.5 min.", "r²SCAN single point, 27 runs (spin-polarised): from 9 s to 36 s (both of those: 15 atoms, 200 k-points, light settings) on 16 vCPUs (AMD EPYC), summing to 8.2 min.", "r²SCAN relaxation, 8 runs (spin-polarised): from 23 s (15 atoms, 200 k-points, 6 steps) to 41 s (30 atoms, 98 k-points, 6 steps) on 16 vCPUs (AMD EPYC), summing to 4.2 min.", "r²SCAN single point with band energies (15 atoms, 400 k-points, bands at 106 k-points, spin-polarised): 48 s on 16 vCPUs (AMD EPYC).", "Together these used 3.9 vCPU-hours."]}}